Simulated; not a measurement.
{"formula": "CrZn2Al8", "space_group": "C2/m", "property": "orbital make-up of the electronic states", "method": {"name": "r²SCAN, with Löwdin's projections of the states", "program": "our DFT code", "known_error": "In our tests on 61 crystals, our DFT code and VASP agreed within 0.05 eV on a centre and 1 point on a share nine times in ten, but another choice of orbitals often changes a share by 10 to 60% of itself, and typically moves a centre by 0.1 eV, or by 0.3 for an early metal's d and 0.7 for a metal's p."}, "notes": ["Our DFT code projects the states on free atoms' orbitals, made orthogonal by Löwdin's method, and our own script averages over energy, so counts and shares are approximate.", "A shell's centre is the mean energy of the middle 80% of its filled states, over all its element's atoms, and its marks are the means around their 10% and 90% points. Its count includes its share of the bonds, so a formally empty shell has one too.", "In our tests against measurement (in arXiv:1505.05245 and arXiv:2007.11150), r²SCAN put the d states of Zn and Cd 1.6 to 3.2 eV too high.", "Energies are from the Fermi level, and states are counted down to −17 eV. A shell may have gaps between its marks, so its centre is a mean and needn't be a level. Weight in a distant band can pull a mark far out, and the centre too.", "Densities of states are of both spins, and are converged to about 5%, except beside narrow peaks and in dips. Those at the Fermi level are averaged over about 0.1 eV, so beside a steep edge they take in its tail.", "The rest of the states lies in shells that aren't named, such as most elements' outer s, or in no orbital, as between the atoms. Most metals' empty p shells aren't projected on, so their neighbours' counts and shares take in part of that weight.", "The remaining notes are on the crystal's structure and ground state.", "r²SCAN puts the magnetic metals Cr, Fe and Co too low in energy beside many of their compounds, so one that has been made can seem unstable, most of all where that element is among its competing phases.", "r²SCAN can give a metal moments that are too large, or that the real one lacks, and can choose the wrong order."], "caution": "The crystal's structure or ground state is in some doubt; see the notes after the results.", "structure": {"cell": {"a": 14.123, "b": 3.91, "c": 6.319, "beta": 104.3}, "sites": [["Cr", "2a", 0, 0, 0], ["Zn", "4i", 0.279, 0, 0.3779], ["Al", "4i", 0.0915, 0, 0.438], ["Al", "4i", 0.1801, 0, 0.9039], ["Al", "4i", 0.3643, 0, 0.8293], ["Al", "4i", 0.4562, 0, 0.2722]], "relaxed_in": "r²SCAN", "starting_structure": "a calculated one from the Alexandria database"}, "values": {"filled_shells": {"Cr 3d": {"electrons_per_atom": 5.2, "centre_eV": -2.11, "lower_mark_eV": -4.3, "upper_mark_eV": -0.6}, "Zn 3d": {"electrons_per_atom": 9.9, "centre_eV": -7.95, "lower_mark_eV": -8.3, "upper_mark_eV": -7.5}, "Al 3p": {"electrons_per_atom": 2.3, "centre_eV": -4.39, "lower_mark_eV": -8.8, "upper_mark_eV": -0.9}}, "states_at_the_fermi_level_per_eV_per_atom": 0.35, "mean_states_per_eV_per_atom_in_ranges_from_the_fermi_level": {"−1.5 to 0 eV": 0.4, "−0.3 to 0 eV": 0.34, "0 to 0.3 eV": 0.36, "0 to 1.5 eV": 0.4}, "shares_at_the_fermi_level_percent": {"Al 3p": 49, "Cr 3d": 19, "Zn 3d": 1, "the rest": 31}, "states_at_the_fermi_level_per_eV_per_atom_of_its_element": {"Cr 3d": 0.73, "Zn 3d": 0.015, "Al 3p": 0.24}}, "ground_state": {"method": "r²SCAN", "program": "our DFT code", "energy_above_hull_meV_per_atom": 56, "magnetic_order": "ferromagnetic", "kind_of_order_is_decided_in_this_method": false}, "notes_on_the_results": {"notes": ["Within 1.5 eV of the Fermi level the density of states, per eV and atom and averaged over about 0.1 eV, is highest (0.55) at the lower end of that range. Within 1.5 eV of the Fermi level it is lowest (0.34) at −0.20 eV.", "The remaining notes are on the crystal's structure and ground state.", "The magnetic order is undecided, since the lowest states are too close to rank with confidence."]}, "run_times": {"this_property": ["Our DFT code, r²SCAN single point with density of states (11 atoms, 600 k-points, 3,564-point k-mesh for the density of states, spin-polarised): 1.8 min on 16 vCPUs (Intel Xeon)."]}}